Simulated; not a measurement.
{"formula": "KOsOF4", "space_group": "C2/m", "property": "Mössbauer parameters", "of": {"nucleus": "189Os"}, "method": {"name": "r²SCAN", "program": "dft", "known_error": "These runs use the DFT code's usual PAW data, as the ground state did."}, "notes": ["The parameters are for atoms at rest. Velocities are for the γ ray of 36.2 keV. The coupling is eQVzz, for the ground level's tabulated quadrupole moment Q of +860 mb (Stone, IAEA, INDC(NDS)-0833, 2021).", "The hyperfine field rests on the calculated magnetic order, leaves out its orbital and dipolar parts, which can be as large, and isn't given as a value. It has hardly been tested at this nucleus, and may be several times off.", "The isomer shift is against a source of ¹⁸⁹Ir, from the density at the nucleus by a straight line that is fitted to the measured shifts of 5 sites. So few sites, none of them in an alloy, make the known error itself unsure, and three of them are complex ions, which we calculated in salts of our own choice. We haven't compared this nucleus's calculated couplings with measured ones.", "Spin–orbit coupling is left out, which can move the gradients at and beside Os. In our tests it moved some heavy elements' by next to nothing, and Bi's in Bi₂Se₃ by over half.", "The gradients are those of the magnetic state, whose order, uneven filling of the orbitals or slight distortion can give a site a gradient or an asymmetry that the structure's symmetry forbids.", "The gradient at Os depends on how its open d shell is filled, which spin–orbit coupling, left out here, can change. In our tests on four salts of Fe with nearly degenerate d orbitals, the splittings were mostly 1.6 to 3 times too large.", "The remaining notes are on the crystal's structure and ground state.", "With spin–orbit coupling a gap in r²SCAN is usually too narrow, so it needn't be nearer the real one than the gap without.", "The magnetic orders were compared without spin–orbit coupling, which is strong on Os, and can change which is lowest.", "r²SCAN can choose the wrong magnetic order, or give one to a crystal that really has none."], "caution": "The crystal's structure or ground state is in some doubt; see the notes after the results.", "values": {"sites": {"Os": {"isomer_shift_mm_per_s": 0.24, "quadrupole_coupling_mm_per_s": -24.72, "Vzz_1e21_V_per_m2": -34.7, "asymmetry": 0.28, "Vzz_axis": "along b (towards a neighbouring O)", "contact_hyperfine_field_T": null}}}, "structure": {"cell": {"a": 9.191, "b": 3.721, "c": 6.397, "beta": 114.44}, "sites": [["K", "2a", 0, 0, 0], ["Os", "2d", 0, 0.5, 0.5], ["O", "2c", 0, 0, 0.5], ["F", "4i", 0.3305, 0, 0.1965], ["F", "4i", 0.3642, 0, 0.6612]], "relaxed_in": "r²SCAN", "starting_structure": "a guess, made by putting other elements into another crystal's structure, and relaxing or resizing it with learned potentials"}, "ground_state": {"method": "r²SCAN", "program": "dft", "energy_above_hull_meV_per_atom": 0, "magnetic_order": "antiferromagnetic"}, "notes_on_the_results": {"notes": ["At Os the calculation gives a contact hyperfine field of size 89.1 T.", "By Löwdin's projections in the DFT code, Os's d orbitals hold 5.55 electrons, and dxy + dx²−y² − (dxz + dyz)/2 − dz² is −0.18, with z along the axis of Vzz. These counts move charge from anions to cations, so they compare only between sites with like neighbours, and to about 0.03 electron. A positive imbalance makes Vzz more positive, but uneven p orbitals, which aren't counted, often outweigh it.", "The remaining notes are on the crystal's structure and ground state.", "Without a U, the gap in r²SCAN of a compound with moments on an open d shell can be several times too narrow."]}, "run_times": {"this_property": ["r²SCAN single point with electric field gradients (14 atoms, 200 k-points, spin-polarised): 42 s on 4 vCPUs (Intel Xeon).", "r²SCAN single point (14 atoms, 200 k-points, spin-polarised): 13 s on 16 vCPUs (AMD EPYC).", "Together these used 6.3 vCPU-minutes."]}}